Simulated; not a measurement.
{"formula": "Ag2Al2TeS3", "space_group": "C2", "property": "point defect", "of": {"defect": "Al vacancy"}, "method": {"name": "HSE06 supercell at one k-point, with the atoms held where r²SCAN left them after a search in PBEsol, and corrected for its size", "program": "VASP 6.6.1, with our DFT code for the band gap and the permittivities, and pydefect 0.10.1 for the correction"}, "notes": ["Charges from +3 to −3 were calculated, in a supercell of 48 atoms whose images lie 10.7 Å apart. There, at one mean-value k-point, away from Γ, VASP relaxed 52 defect structures with PBEsol, and then, with r²SCAN, the best at each charge that the defect held. A relaxation stops, often at its first step in the second functional, once it is predicted to gain under 4 meV more in the first or 8 meV in the second, and that gain is counted. One that runs out of steps may have up to 50 meV left. The size correction (after Kumagai and Oba) uses a static permittivity of 8.0 to 8.7 by axis.", "The remaining notes are on the crystal's structure and ground state.", "r²SCAN puts Cu's and Ag's filled d levels too high, so such a compound's gap is typically 0.6 to 1.1 eV too narrow, and can close."], "caution": "Some of these results are doubtful; see the notes after them.", "values": {"host_band_gap_eV": 2.6, "stable_charges": null, "transition_levels": [{"charges": "+3/+2", "above_valence_band_eV": 0.19, "below_conduction_band_eV": 2.41}, {"charges": "+2/+1", "above_valence_band_eV": 0.23, "below_conduction_band_eV": 2.37}, {"charges": "+1/-1", "above_valence_band_eV": 0.94, "below_conduction_band_eV": 1.66}, {"charges": "-1/-2", "above_valence_band_eV": null, "below_conduction_band_eV": null}, {"charges": "-2/-3", "above_valence_band_eV": 1.85, "below_conduction_band_eV": 0.75}]}, "structure": {"cell": {"a": 12.043, "b": 5.796, "c": 6.028, "beta": 117.45}, "sites": [["Ag", "4c", 0.1412, 0, 0.8708], ["Al", "4c", 0.1313, 0.544, 0.3967], ["Te", "2a", 0, 0.3008, 0], ["S", "2b", 0, 0.7446, 0.5], ["S", "4c", 0.2496, 0.2874, 0.6989]], "relaxed_in": "r²SCAN", "starting_structure": "a calculated one from the Open Quantum Materials Database"}, "ground_state": {"method": "r²SCAN", "program": "our DFT code", "energy_above_hull_meV_per_atom": 49, "magnetic_order": "none"}, "notes_on_the_results": {"notes": ["VASP then ran HSE06 on eight of the defect's structures and on the perfect cell, with the atoms held. Those are the states that were stable in r²SCAN or might become so, and the hybrid hasn't tested any other charge. The valence-band top is the perfect cell's highest level, moved by r²SCAN's step from its k-point to the true top, and the gap of 2.6 eV is HSE06's by our DFT code. These values leave out spin–orbit coupling, which narrows the ground state's gap by 0.05 eV.", "A hybrid can put a charge's structures and spins in another order than r²SCAN does, and tends to favour bonds between anions. So any other one that r²SCAN had relaxed was to be repeated too, if by r²SCAN's differences of energy it would come within 0.2 eV of being stable in HSE06, or within 0.8 eV where it has more such bonds than r²SCAN's choice. That added three runs, at a charge of 0 and −1. For the charge of 0, another structure lies 0.04 eV below the first one that HSE06 ran, and takes its place. r²SCAN had put it about as low as its own choice. For the charge of −1, a state with one more such bond and no unpaired electron lies 0.42 eV below the first one that HSE06 ran, and takes its place. r²SCAN had put it about as low as its own choice.", "The level (+3/+2) lies 0.19 eV above the valence-band top and 2.41 eV below the conduction-band bottom. (+2/+1) lies 0.23 eV above the valence-band top and 2.37 eV below the conduction-band bottom. (+1/−1) lies 0.94 eV above the valence-band top and 1.66 eV below the conduction-band bottom. It takes more than one electron at once, but there the charge 0 lies 0.06 eV higher, so near that a negative U isn't shown. (−2/−3) lies 1.85 eV above the valence-band top and 0.75 eV below the conduction-band bottom.", "At a charge of −3, its 3 nearest S (at first 2.27 Å away) move about 0.05 Å outwards, and its nearest Te (at first 2.59 Å away) moves about 0.3 Å inwards. At a charge of −2, with one unpaired electron and 51% of the atoms' spin on one Te, its 3 nearest S (at first 2.27 Å away) move by under 0.05 Å on average, and its nearest Te (at first 2.59 Å away) moves about 0.3 Å inwards. At a charge of −1, its 3 nearest S (at first 2.27 Å away) move by up to 0.3 Å inwards, and its nearest Te (at first 2.59 Å away) moves about 0.65 Å inwards, and one S and one Te have formed a bond of 2.51 Å. At a charge of +1, one Te atom nearby moves 1.7 Å towards the site, and then has 2 S at 2.46 Å and 1 Ag at 2.80 Å. At a charge of +2, with one unpaired electron and 70% of the atoms' spin on one Te and two S, one Te atom nearby moves 2.7 Å, into the empty site, and then has 3 S at 2.52 to 2.57 Å. At a charge of +3, one Te atom nearby moves 2.3 Å, into the empty site, and then has 3 S at 2.43 Å.", "At a charge of +1 and −1 at least one starting structure didn't settle, or rearranged the whole cell, and is left out. At a charge of −1 or above, the vacancy's holes can bond the anions around it in many ways. So further starting structures brought those anions together, or moved one towards the empty site. The most promising new structures, if any, were also relaxed in r²SCAN, and count where it finds them clearly lower. A still lower one isn't ruled out. That near the valence-band top, and at so high a charge, (+3/+2) and (+2/+1) may not lie in the gap at all, given the error of the correction for the cell's size.", "At a charge of +2 and +3 it has in effect become Te on Al's site beside a vacancy of Te. No barrier to that change was calculated, so a plain vacancy may persist, with other levels. Only the nearest neighbours are listed, so longer bonds may be left out.", "The charge +2 is stable by only 0.02 eV, which is within this method's error, so it may not be stable at all. HSE06 often makes so wide a gap too narrow, by a few tenths of an eV or, in the widest, by over 2 eV, so levels may lie further from one edge or both than is given, and one just inside the true gap may be missed.", "Separate calculations, on this crystal or similar ones, suggest that, at a charge of −2 or −3, the vacancy may have a lower structure than this search found, in which an atom of another element has left its own site for the empty one. So the values that this is estimated to change most aren't given, and others may be off by some tenths of an eV. The other values and notes are for the structures that were found, which may persist behind a barrier that wasn't calculated."], "on_the_method": {"known_error": "This sort of defect wasn't checked systematically, but donors' levels deeper than 0.1 eV were 0.3 eV from measured ones on average, and anion vacancies' 0.5 eV."}}, "run_times": {"this_property": ["Our DFT code, r²SCAN single point (8 atoms, 60 k-points): 9 s on 4 vCPUs (AMD EPYC).", "Our DFT code, HSE06 single point with band energies (8 atoms, 60 k-points, bands at 3 k-points): 64 s on 16 vCPUs (AMD EPYC).", "Our DFT code, r²SCAN single point with band energies (8 atoms, 5×5×5 k-mesh, bands at 4 k-points): 18 s on 4 vCPUs (AMD EPYC).", "Our DFT code, r²SCAN DFPT Γ-point phonons, permittivity and Born charges with their ground state (8 atoms, 96 k-points, further k-points of its own for the field's response): 30 s on 16 vCPUs (AMD EPYC).", "pydefect, finite-size charge corrections, 76 runs: 1 to 5 s each on 4 vCPUs, summing to 3.1 min.", "Its runs, timed or not, include those on the perfect crystal, and the semilocal search for the defect's structures."]}}